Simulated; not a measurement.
{"formula": "BeSnAsP", "space_group": "Cc", "property": "spontaneous polarisation and its reversal", "method": {"name": "r²SCAN, with a search for a non-polar structure from which the Berry phase could be followed, at 0 K", "program": "The DFT code, with our own scripts for that search", "known_error": "The error of these figures isn't known, since our tests against measurement counted no such run."}, "notes": ["Of six far references that were found, DFT was given only the one that a learned potential, PET-OMat, chose after relaxing each itself. No value here is the potential's.", "References were sought only in the crystal's primitive cell. An antipolar order that needs a larger cell wasn't tried, and could lie far lower, even below the crystal.", "The search can miss a real ferroelectric, as in our tests it did NaNO₂, which reverses by turning its groups.", "The values leave out spin–orbit coupling."], "caution": "Some of these results are doubtful; see the notes after them.", "structure": {"cell": {"a": 7.8, "b": 7.793, "c": 6.754, "beta": 125}, "sites": [["Be", "4a", 0, 0.1161, 0], ["Sn", "4a", 0.0118, 0.3711, 0.4994], ["As", "4a", 0.354, 0.152, 0.2493], ["P", "4a", 0.406, 0.4002, 0.7498]], "relaxed_in": "r²SCAN", "starting_structure": "a calculated one from the Open Quantum Materials Database"}, "values": {"spontaneous_polarisation_μC_per_cm2": null, "switching_barrier_upper_bound_meV_per_atom": null, "polar_well_depth_upper_bound_meV_per_atom": null, "ideal_switching_field_upper_bound_MV_per_cm": null}, "ground_state": {"method": "r²SCAN", "program": "dft", "energy_above_hull_meV_per_atom": 5, "magnetic_order": "none"}, "notes_on_the_results": {"notes": ["This run failed a check, so its figures are only in these notes, as calculated, and aren't given as values. The non-polar structure that was found is so distant that, without a firm path to it, it says little of the polar well.", "No polarisation or barrier is given. The reference is a non-polar structure halfway to the reversed crystal, but it has no gap, or one under 0.15 eV, in r²SCAN (whose gaps are usually too narrow). Each atom is taken straight to a nearby place of its kind in the reversed copy, so routes on which a group turns far, and most on which layers slide, aren't tried.", "Relaxed with its symmetry held, the reference has space group P-1, and came out 485 meV per atom above the crystal.", "With its own axes and origin, it has a = 5.613 Å, b = 5.992 Å, c = 6.011 Å, alpha = 115.58°, beta = 90.92° and gamma = 110.53°, with Be at 1a (0, 0, 0), Be at 1e (0.5, 0.5, 0), Sn at 1b (0, 0, 0.5), Sn at 1g (0, 0.5, 0.5), As at 2i (0.4622, 0.1735, 0.1757) and P at 2i (0.1208, 0.3974, 0.0378).", "The reference lies so high that it says little of how firmly the crystal is polar, and no depth is given for the polar well.", "The search found only far references, which take a large shear, or a shift of over 1.2 Å for some atom or 0.56 Å as a root mean square. A real crystal may well not switch by so long a route.", "The remaining notes are on the crystal's structure and ground state.", "At its size, the gap in r²SCAN is typically 20 to 40% too narrow, by our tests, and can be under half the real one."]}, "run_times": {"this_property": ["The learned potential PET-OMat, screening of polarisation-switching paths (8 atoms, 6 paths): 19 s on 4 vCPUs (AMD EPYC).", "r²SCAN relaxation, 2 runs (8 atoms): 11 s (252 k-points, 9 steps) and 13 s (4×4×4 k-mesh, 17 steps) on 16 vCPUs.", "r²SCAN single point (8 atoms, 504 k-points): 18 s on 16 vCPUs (Intel Xeon).", "Together these used 12 vCPU-minutes."]}}